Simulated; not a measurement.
{"formula": "ScMgCoPt", "space_group": "F-43m", "property": "magnetic ground state among collinear orders", "method": {"name": "r²SCAN", "program": "dft", "known_error": "On metals of V to Ni other than oxides and halides in our tests, it told rightly whether a magnet has a net moment or is an antiferromagnet in 82 of 96, made strong magnets' net moments 14% too large on average, and gave moments to 13 of 22 that have no magnetic order. Its competing phases and elements may have used any of our builds. Put on one zero, their energies agreed within 0.13 meV per atom in nine of ten, but about one magnetic run in fifty ended in another state."}, "notes": ["The moments are spins alone, and a site's is that within a sphere whose radius is about 0.4 of its atom's shortest bond.", "The values with spin–orbit coupling rest on a further run, with no atom moved and the spins started along c. All the others leave it out.", "r²SCAN puts the magnetic metals Cr, Fe and Co too low in energy beside many of their compounds, so one that has been made can seem unstable, most of all where that element is among its competing phases.", "Plain r²SCAN's moments in the antiferromagnetic metals that we tested were about right where the measured ones are large, but 1 to 2 μB too high where those are about 2 μB or less. Plain r²SCAN also gives moments, small or large, to many metals that have no magnetic order."], "caution": "Some of these results are doubtful; see the notes after them.", "values": {"magnetic_order": "antiferromagnetic", "kind_of_order_is_decided_in_this_method": true, "net_moment_μB_per_formula_unit": 0.0, "site_moments_μB": {"Co": [1.48, -1.48]}, "with_spin_orbit": {"sizes_of_spin_moments_μB": {"Co": 1.49}}, "without_it_on_the_same_k_points": {"sizes_of_spin_moments_μB": {"Co": 1.49}}, "list_of_orders": [{"order": "the ground state's order (spins opposed in 2/3 of the Co–Co pairs at 4.47 Å and 1/3 at 6.33 Å)", "energy_meV_per_magnetic_atom": -53}, {"order": "spins opposed in 2/3 of the Co–Co pairs at 4.47 Å and none at 6.33 Å", "energy_meV_per_magnetic_atom": -49}, {"order": "parallel spins", "energy_meV_per_magnetic_atom": 0}, {"order": "spins opposed in half of the Co–Co pairs at 4.47 Å and all at 6.33 Å", "energy_meV_per_magnetic_atom": 51}]}, "structure": {"cell": {"a": 6.331}, "sites": [["Sc", "4a", 0, 0, 0], ["Mg", "4b", 0.5, 0.5, 0.5], ["Co", "4c", 0.25, 0.25, 0.25], ["Pt", "4d", 0.75, 0.75, 0.75]], "relaxed_in": "r²SCAN", "starting_structure": "a calculated one from the Alexandria database"}, "ground_state": {"method": "r²SCAN", "program": "dft", "energy_above_hull_meV_per_atom": 73}, "notes_on_the_results": {"notes": ["By their coarse meshes of k-points, the list's energies can be several meV off.", "Spins are opposed in 2/3 of the Co–Co pairs at 4.48 Å and in 1/3 at 6.33 Å.", "This is the lowest state found from five collinear starts. The list's distances and energies, per Co, are from rougher runs with fewer k-points, on the structure relaxed from parallel spins. With the two compared states relaxed and with the full k-points, this state lies 56 meV per Co below parallel spins. The list leaves out the state without moments, which lies at +258.", "In its magnetic order, a distortion strains the crystal by up to 1.3%, which is averaged out in the structure that is given."]}}